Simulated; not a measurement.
{"formula": "LiPuI4", "space_group": "P2/m", "property": "magnetic ground state among collinear orders", "method": {"name": "r²SCAN+rVV10", "program": "dft", "known_error": "On compounds of Ce, Yb and the actinides in our tests, it told rightly whether a magnet has a net moment or is an antiferromagnet in 29 of 41, and gave moments to 30 of 43 that have no magnetic order."}, "notes": ["The moments are spins alone, and a site's is that within a sphere whose radius is about 0.4 of its atom's shortest bond.", "A label such as I2 counts that element's sites, in the structure's order.", "The values with spin–orbit coupling rest on a further run, with no atom moved and the spins started along c. All the others leave it out. A small change in an actinide's spin doesn't show that the coupling matters little.", "A partly filled 5f shell has several states in r²SCAN, and a calculation can end in one that is up to 0.1 eV per atom above the lowest, with another gap and another ranking of the magnetic orders.", "The moments on plutonium are the spins alone, without the orbital moment, which opposes the spin and is usually as large or larger. The real moments on plutonium, and their order, may be quite different, or they may vanish. With five 5f electrons plutonium's real moment is about 1 μB at most, and with six it is zero, so a larger spin here doesn't mean a larger real moment.", "r²SCAN puts the filled 5f levels of plutonium too high and the empty ones too low, so the real gap may be much wider than r²SCAN's, as it was by 1.5 to 2 eV in our tests of three dioxides.", "With spin–orbit coupling a gap in r²SCAN+rVV10 is usually too narrow, so it needn't be nearer the real one than the gap without."], "caution": "Some of these results are doubtful; see the notes after them.", "structure": {"cell": {"a": 6.9, "b": 4.446, "c": 7.437, "beta": 91.21}, "sites": [["Li", "1a", 0, 0, 0], ["Pu", "1f", 0, 0.5, 0.5], ["I", "2m", 0.2609, 0, 0.673], ["I", "2n", 0.2432, 0.5, 0.1628]], "relaxed_in": "r²SCAN+rVV10", "starting_structure": "a calculated one from the Alexandria database"}, "values": {"magnetic_order": "antiferromagnetic", "kind_of_order_is_decided_in_this_method": true, "net_moment_μB_per_formula_unit": 0.0, "site_moments_μB": {"Pu": [4.91, -4.91], "I2": [0.03, -0.03]}, "with_spin_orbit": {"sizes_of_spin_moments_μB": {"Pu": 4.73}}, "without_it_on_the_same_k_points": {"sizes_of_spin_moments_μB": {"Pu": 4.91}}, "list_of_orders": [{"order": "the ground state's order (spins opposed in all of the Pu–Pu pairs at 4.45 Å, all at 6.90 Å and none at 7.44 Å)", "energy_meV_per_magnetic_atom": -0.8}, {"order": "spins opposed in all of the Pu–Pu pairs at 4.45 Å, none at 6.90 Å and all at 7.44 Å", "energy_meV_per_magnetic_atom": -0.6}, {"order": "spins opposed in all of the Pu–Pu pairs at 4.45 Å, all at 6.90 Å and all at 7.44 Å", "energy_meV_per_magnetic_atom": -0.4}, {"order": "spins opposed in all of the Pu–Pu pairs at 4.45 Å, none at 6.90 Å and none at 7.44 Å", "energy_meV_per_magnetic_atom": -0.3}, {"order": "parallel spins", "energy_meV_per_magnetic_atom": 0}]}, "ground_state": {"method": "r²SCAN+rVV10", "program": "dft", "energy_above_hull_meV_per_atom": 20}, "notes_on_the_results": {"notes": ["By their coarse meshes of k-points, the list's energies can be several meV off.", "The lowest orders that were compared lie within 1 meV per magnetic atom of each other, so in this method the crystal would order only below about 10 K, if at all, unless other pairs of spins couple more strongly.", "Spins are opposed in all of the Pu–Pu pairs at 4.45 Å. The spins form alternating (110) layers, 3.7 Å apart.", "This is the lowest state found from 12 collinear starts. The list's distances and energies, per Pu, are from rougher runs with fewer k-points, on the structure relaxed from parallel spins. With the full k-points, and relaxed only where that promised a gain, this state lies 0.8 meV per Pu below parallel spins. Relaxing this order promised next to no gain, so its structure is the one to which the parallel start relaxed. The list leaves out further states, from −0.2 up."]}}